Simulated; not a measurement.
{"formula": "Tl2SeI2Br4", "space_group": "I4/m", "property": "refractive index and optical absorption", "method": {"name": "r²SCAN+rVV10 by independent particles, moved to HSE06's gap, without excitons, local fields, phonons or spin–orbit coupling", "program": "dft", "known_error": "In our tests on 54 crystals with direct gaps over 1.2 eV, it missed the refractive index measured below the gap by 3% on average, while Abbe numbers were about a quarter too high, and absorption near the edge was often only half the measured."}, "notes": ["If p, d or f levels of Tl and I form a band edge, spin–orbit coupling mixes them, which can brighten a weak or forbidden transition, though not one that parity forbids.", "The onsets share the error of HSE06's gap. In our tests on 150 semiconductors to which it gave 1 to 4 eV, HSE06 missed the measured gap by 0.3 eV on average, and was up to about 1 eV too narrow in ionic ones.", "In our tests on five halides of Tl or Pb, HSE06's gap with the coupling was 0.4 to 1.0 eV narrower than the measured one.", "Coordinates of k are in the reciprocal axes of the conventional cell.", "The remaining notes are on the crystal's structure and ground state.", "Without spin–orbit coupling, the gap in r²SCAN+rVV10 of a halide of Tl or Pb is typically about 10% too narrow."], "caution": "Some of these results are doubtful; see the notes after them.", "structure": {"cell": {"a": 7.244, "c": 11.211}, "sites": [["Tl", "4d", 0, 0.5, 0.25], ["Se", "2a", 0, 0, 0], ["I", "4e", 0, 0, 0.2504], ["Br", "8h", 0.1969, 0.2974, 0]], "relaxed_in": "r²SCAN+rVV10", "starting_structure": "a calculated one, made by putting other elements into a structure from the Materials Project or the Crystallography Open Database and relaxing it with the learned potential PET-OMat"}, "values": {"refractive_index_at_long_wavelengths": 2.73, "electronic_permittivity": 7.43, "refractive_index_at_589_nm": 3.27, "refractive_index_at_589_nm_by_polarisation": {"across c": 3.0, "along c": 3.75}, "birefringence_at_long_wavelengths": 0.275, "birefringence_at_589_nm": 0.741, "abbe_number": null, "onset_of_direct_absorption_at_1_per_μm_eV": 2.29, "onset_above_band_gap_eV": 0.28, "onset_of_direct_absorption_at_10_per_μm_eV": 2.48, "direct_absorption_at_589_nm_per_μm": 0, "efficiency_of_an_ideal_solar_cell_0.5_μm_thick_by_direct_absorption_percent": 13.9}, "ground_state": {"method": "r²SCAN+rVV10", "program": "dft", "energy_above_hull_meV_per_atom": 20, "magnetic_order": "none"}, "notes_on_the_results": {"notes": ["Every transition is moved up by 0.52 eV, which makes the least direct gap 2.28 eV, as in HSE06. The band gap in HSE06 is 2.01 eV, and without phonons nothing is absorbed between the two.", "The transition across r²SCAN+rVV10's least direct gap, at the zone-boundary point k = (0.5, 0, 0.5), is weak: its Kane energy 2|p|²/m is 0.53 eV, as a mean over polarisations (0.21 across c and 1.2 along c). The first transition at that point whose mean Kane energy is 1 eV or more lies 0.24 eV higher.", "The polarisations' onsets lie close together: their spread, from where one reaches 1 per μm to where all do, is 0.01 eV.", "Up to 9 eV, the mean ε₂, smoothed by 0.1 eV, has a peak of 11 at 3.4 eV.", "The mean index rises by 0.9602 from 656 to 486 nm, for an Abbe number of 2.4, which doesn't count, since the crystal absorbs at or near those wavelengths.", "Sunlight (AM1.5G) offers 14.3 mA/cm² above the band gap of 2.01 eV, of which a film 500 nm thick on a mirror, with no reflection at its front, absorbs 8.9 by direct transitions. With only the radiative loss of a perfect absorber with that gap, a film's efficiency would be 13.9%.", "Spin–orbit coupling, which is left out, narrows the least direct gap by 0.20 eV, and may move the onsets by as much. The absorption at 589 nm could then be much stronger."]}, "run_times": {"this_property": ["HSE06 single point with band energies (9 atoms, 32 k-points, bands at 4 k-points): 9 s on 16 vCPUs (AMD EPYC).", "r²SCAN+rVV10 single point with independent-particle optics (9 atoms, 4×4×4 k-mesh, 104 bands, k·p interpolation between the k-points): 38 s on 4 vCPUs (Intel Xeon).", "r²SCAN+rVV10 single point with independent-particle optics (9 atoms, 4×4×4 k-mesh, 1 k-point for the optics, 19 empty bands): 39 s on 4 vCPUs (Intel Xeon).", "Together these used 7.5 vCPU-minutes."]}}